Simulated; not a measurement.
{"series": "Core levels of the products of the adsorption of H2O on the bare nonpolar faces of hexagonal semiconductors", "what_changes": "the compound", "about": "These values are gathered from the members' own records, and the series may have further members that aren't given here. A pair of members is compared in the methods that have both. The methods disagree on it if two put it in opposite orders, each by more than any stated margin, and it's otherwise too close to tell if one is within that margin. Signs are counted likewise. A percentage is null where the mean size is within the margin. Agreement between methods doesn't show that they're right.", "quantities": [{"quantity": "O 1s binding energy from the clean face's vacuum level, in eV", "methods_and_checks": ["Plane-wave PAW DFT in VASP 6.6.1, as the difference of total energies with and without a core hole, corrected on a surface for the hole's periodic images. Each functional takes the same structure, which r²SCAN+rVV10 in our DFT code relaxed, mostly from a learned potential's proposal. Each element's binding energies are tied to one measured line, so the functionals' agreement on their size shows little, and it's their changes between members that test them. The runs have a frozen core, and on our test molecules r²SCAN's 2p shifts of Al, Si, P and S were on average 6 to 7% larger than all-electron PySCF's, by up to 0.6 eV, and some metals' were off by as large a share or more. A small shift whose initial- and final-state parts nearly cancel can be off by a larger one. A member with unlike atoms of an element gives the sort that its note names. Unless the quantity names an element, that atom can be of another element from one member to the next, as the one that binds comes first. Outside metals each face has its own zero, its vacuum level, so a change of binding energy between faces includes that of their potentials, and spectra wouldn't show it as it stands. Members can differ in their site and coverage, and their own records have the known errors."], "members": [{"member": "bare 4H-SiC(11-20)", "note": "1s of O in OH, bonded to H, and to Si of the surface", "r²SCAN": 536.54, "HSE06": 536.47, "PBEsol": 536.58}, {"member": "bare AlN(10-10)", "note": "1s of O in OH, bonded to H, and to Al of the surface; its sort is unchecked against measurements", "r²SCAN": 535.62, "HSE06": 535.54, "PBEsol": 535.69}, {"member": "bare GaN(10-10)", "note": "1s of O in OH, bonded to H, and to Ga of the surface; its sort is unchecked against measurements", "r²SCAN": 535.53, "HSE06": 535.44, "PBEsol": 535.61}], "agreement": {"margin": 0.1, "all methods": {"on_each_member's_sign": {"agree": 3, "disagree": 0}, "on_each_pair's_order": {"agree": 2, "disagree": 0, "too_close_to_tell": 1}}, "HSE06 against r²SCAN": {"on_each_member's_sign": {"agree": 3, "disagree": 0}, "on_each_pair's_order": {"agree": 2, "disagree": 0, "too_close_to_tell": 1}, "mean_difference": -0.08, "mean_absolute_difference_as_percent_of_the_mean_size": 0.0, "mean_absolute_difference_in_changes_between_members_as_percent_of_their_mean_size": 2.0}, "PBEsol against r²SCAN": {"on_each_member's_sign": {"agree": 3, "disagree": 0}, "on_each_pair's_order": {"agree": 2, "disagree": 0, "too_close_to_tell": 1}, "mean_difference": 0.0633, "mean_absolute_difference_as_percent_of_the_mean_size": 0.0, "mean_absolute_difference_in_changes_between_members_as_percent_of_their_mean_size": 4.0}}}, {"quantity": "shift from free H2O's O bonded to 2 H, in eV", "methods_and_checks": ["Plane-wave PAW DFT in VASP 6.6.1, as the difference of total energies with and without a core hole, corrected on a surface for the hole's periodic images. Each functional takes the same structure, which r²SCAN+rVV10 in our DFT code relaxed, mostly from a learned potential's proposal. Each element's binding energies are tied to one measured line, so the functionals' agreement on their size shows little, and it's their changes between members that test them. The runs have a frozen core, and on our test molecules r²SCAN's 2p shifts of Al, Si, P and S were on average 6 to 7% larger than all-electron PySCF's, by up to 0.6 eV, and some metals' were off by as large a share or more. A small shift whose initial- and final-state parts nearly cancel can be off by a larger one. A member with unlike atoms of an element gives the sort that its note names. Unless the quantity names an element, that atom can be of another element from one member to the next, as the one that binds comes first. Outside metals each face has its own zero, its vacuum level, so a change of binding energy between faces includes that of their potentials, and spectra wouldn't show it as it stands. Members can differ in their site and coverage, and their own records have the known errors."], "members": [{"member": "bare 4H-SiC(11-20)", "note": "1s of O in OH, bonded to H, and to Si of the surface; counted from free H2O's O bonded to 2 H", "r²SCAN": -3.36, "HSE06": -3.43, "PBEsol": -3.32}, {"member": "bare AlN(10-10)", "note": "1s of O in OH, bonded to H, and to Al of the surface; counted from free H2O's O bonded to 2 H; its sort is unchecked against measurements", "r²SCAN": -4.28, "HSE06": -4.36, "PBEsol": -4.21}, {"member": "bare GaN(10-10)", "note": "1s of O in OH, bonded to H, and to Ga of the surface; counted from free H2O's O bonded to 2 H; its sort is unchecked against measurements", "r²SCAN": -4.37, "HSE06": -4.46, "PBEsol": -4.29}], "agreement": {"margin": 0.1, "all methods": {"on_each_member's_sign": {"agree": 3, "disagree": 0}, "on_each_pair's_order": {"agree": 2, "disagree": 0, "too_close_to_tell": 1}}, "HSE06 against r²SCAN": {"on_each_member's_sign": {"agree": 3, "disagree": 0}, "on_each_pair's_order": {"agree": 2, "disagree": 0, "too_close_to_tell": 1}, "mean_difference": -0.08, "mean_absolute_difference_as_percent_of_the_mean_size": 2.0, "mean_absolute_difference_in_changes_between_members_as_percent_of_their_mean_size": 2.0}, "PBEsol against r²SCAN": {"on_each_member's_sign": {"agree": 3, "disagree": 0}, "on_each_pair's_order": {"agree": 2, "disagree": 0, "too_close_to_tell": 1}, "mean_difference": 0.0633, "mean_absolute_difference_as_percent_of_the_mean_size": 1.6, "mean_absolute_difference_in_changes_between_members_as_percent_of_their_mean_size": 4.0}}}, {"quantity": "shift from the substrate's own line, of a surface atom that the species has changed, in eV", "methods_and_checks": ["Plane-wave PAW DFT in VASP 6.6.1, as the difference of total energies with and without a core hole, corrected on a surface for the hole's periodic images. Each functional takes the same structure, which r²SCAN+rVV10 in our DFT code relaxed, mostly from a learned potential's proposal. Each element's binding energies are tied to one measured line, so the functionals' agreement on their size shows little, and it's their changes between members that test them. The runs have a frozen core, and on our test molecules r²SCAN's 2p shifts of Al, Si, P and S were on average 6 to 7% larger than all-electron PySCF's, by up to 0.6 eV, and some metals' were off by as large a share or more. A small shift whose initial- and final-state parts nearly cancel can be off by a larger one. A member with unlike atoms of an element gives the sort that its note names. Unless the quantity names an element, that atom can be of another element from one member to the next, as the one that binds comes first. Outside metals each face has its own zero, its vacuum level, so a change of binding energy between faces includes that of their potentials, and spectra wouldn't show it as it stands. Members can differ in their site and coverage, and their own records have the known errors."], "members": [{"member": "bare 4H-SiC(11-20)", "note": "2p3/2 of surface Si bonded to 3 C, and to O of the species", "r²SCAN": -0.19, "HSE06": -0.21, "PBEsol": -0.21}, {"member": "bare AlN(10-10)", "note": "2p3/2 of surface Al bonded to 3 N, and to O of the species; its sort is unchecked against measurements", "r²SCAN": 0.3, "HSE06": 0.32, "PBEsol": 0.28}, {"member": "bare GaN(10-10)", "note": "2p3/2 of surface Ga bonded to 3 N, and to O of the species; its sort is unchecked against measurements", "r²SCAN": 0.15, "HSE06": 0.19, "PBEsol": 0.14}], "agreement": {"margin": 0.1, "all methods": {"on_each_member's_sign": {"agree": 3, "disagree": 0}, "on_each_pair's_order": {"agree": 3, "disagree": 0}}, "HSE06 against r²SCAN": {"on_each_member's_sign": {"agree": 3, "disagree": 0}, "on_each_pair's_order": {"agree": 3, "disagree": 0}, "mean_difference": 0.0133, "mean_absolute_difference_as_percent_of_the_mean_size": 12.5, "mean_absolute_difference_in_changes_between_members_as_percent_of_their_mean_size": 12.2}, "PBEsol against r²SCAN": {"on_each_member's_sign": {"agree": 3, "disagree": 0}, "on_each_pair's_order": {"agree": 3, "disagree": 0}, "mean_difference": -0.0167, "mean_absolute_difference_as_percent_of_the_mean_size": 7.8, "mean_absolute_difference_in_changes_between_members_as_percent_of_their_mean_size": 2.0}}}]}